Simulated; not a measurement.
{"formula": "Cs2Ni3PdF12", "space_group": "R-3m", "property": "magnetic ordering temperature, exchange couplings and magnons", "method": {"name": "r²SCAN+U (U = 2.4 eV on Ni) fit to collinear orders' energies, with a classical Monte Carlo", "program": "The DFT code and UppASD 6.0.2", "known_error": "On oxides and fluorides with a U it was mostly too low, and came within a quarter of the measured ordering temperature for 7 of 9 in our first test but only 1 of 11 in a second, where it gave 0.1 to 2 times the measured one, and it was far too high for a ferromagnetic iodide."}, "notes": ["These values belong to the calculated collinear order, which may well not be the real one, and another order would have others.", "The couplings are from the energies of collinear orders, with the relaxed crystal held. 14 runs were made, in cells of up to 36 atoms. The k-meshes have 32 to 64 points.", "The model leaves out anisotropy, which can hold a collinear order against a small gain.", "The Curie–Weiss temperature is much rougher than an ordering temperature, and can have the wrong sign where couplings compete.", "A coupling's neighbours are the number of such pairs that an atom of its first site has, on average.", "With the same couplings, quantum spins S would have mean-field and Curie–Weiss temperatures (S + 1)/S times as large as these classical ones.", "With a U the couplings and magnons may still be too strong. Classical spins order too low, which can hide that in the temperature.", "The remaining notes are on the crystal's structure and ground state.", "In our tests on five chlorides and bromides, the gap in r²SCAN with a U was up to 1.5 eV too narrow. We have tested no fluoride, whose gap may be several eV too narrow.", "r²SCAN+U can choose the wrong magnetic order, or give one to a crystal that really has none."], "caution": "Some of these results are doubtful; see the notes after them.", "values": {"curie_temperature_K": null, "mean_field_temperature_K": null, "curie_weiss_temperature_K": -52, "model_keeps_the_order": false, "magnon_bandwidth_meV": null, "mean_spins_with_what_they_induce_μB": {"Ni": 2.0}, "chief_couplings": [{"pair": "Ni–Ni", "distance_Å": 3.64, "neighbours": 4, "spins": "67% opposed", "J_meV": -3.3}, {"pair": "Ni–Ni", "distance_Å": 6.31, "neighbours": 4, "spins": "67% opposed", "J_meV": -0.15}, {"pair": "Ni–Ni", "distance_Å": 6.42, "neighbours": 4, "spins": "67% opposed", "J_meV": 0.01}, {"pair": "Ni–Ni", "distance_Å": 7.28, "neighbours": 4, "spins": "parallel", "J_meV": 0.09}, {"pair": "Ni–Ni", "distance_Å": 7.38, "neighbours": 4, "spins": "parallel", "J_meV": 0.0}]}, "structure": {"cell": {"a": 7.281, "c": 18.194}, "sites": [["Cs", "6c", 0, 0, 0.3866], ["Ni", "9d", 0.5, 0, 0.5], ["Pd", "3a", 0, 0, 0], ["F", "18h", 0.1286, 0.8714, 0.9428], ["F", "18h", 0.1306, 0.8694, 0.1907]], "relaxed_in": "r²SCAN+U (U = 2.4 eV on Ni)", "starting_structure": "a calculated one from the Alexandria database"}, "ground_state": {"method": "r²SCAN+U", "program": "dft", "energy_above_hull_meV_per_atom": 38, "magnetic_order": "ferrimagnetic", "kind_of_order_is_decided_in_this_method": false}, "notes_on_the_results": {"notes": ["They are fitted to E = −Σ J e·e over pairs of unit vectors, so a positive J favours parallel spins. There are 7 couplings, out to 7.4 Å, which take in those of longer bonds. Of the couplings, 2 are too small to tell from none, and taken as none. The fit misses the energies by 0.01 meV per spin, where those energies span 9.2 meV per spin.", "All of one atom's couplings add up to: Ni +4.95 meV. In such a sum each counts as positive where it favours this order. In the model, parallel spins lie 9.1 meV per spin above this order, with the structure held.", "Cooled in UppASD, the model ends in a spiral or canted state, 1.2 meV per spin below this order. That gain is 31.8% of the cooled state's energy. In that state the Ni–Ni pairs at 3.64 Å that are parallel in this order have a mean cosine of −0.50, and the Ni–Ni pairs at 3.64 Å that are opposed in this order have a mean cosine of −0.50.", "In a classical Monte Carlo (UppASD) the cooled state orders at 5.5 K, against 28 K in mean field. Since that state isn't the collinear order that was calculated, neither of its temperatures is given as a value. In one direction its order has next to no stiffness, since its layers or chains are hardly coupled or since couplings cancel, and a lone layer or chain of such spins never quite orders. So the Monte Carlo's figure is only an estimate: the temperature at which the order spreads across the finite sample that was simulated, or across one of its layers. Whether and where the real crystal orders would depend on its anisotropy and on quantum fluctuations, which are left out. In a ferrimagnet the Curie–Weiss temperature describes only the susceptibility far above the transition, and says little about the transition itself.", "The remaining notes are on the crystal's structure and ground state.", "The magnetic order is undecided, since the lowest states are too close to rank with confidence.", "A non-collinear magnetic order, of which none was calculated, is likely to be lower."]}, "run_times": {"this_property": ["r²SCAN+U single point, 13 runs (spin-polarised): from 16 s to 74 s (both of those: 36 atoms, 32 k-points) on 16 vCPUs, summing to 8.0 min.", "r²SCAN+U single point (18 atoms, 4×4×4 k-mesh, spin-polarised): 30 s on 4 vCPUs (Intel Xeon).", "UppASD, classical Heisenberg Monte Carlo temperature scan with the model's ground state (3 spins and 30 couplings per cell, supercells of some thousands of spins): 71 s on 16 vCPUs (AMD EPYC).", "Together these used 2.5 vCPU-hours."]}}